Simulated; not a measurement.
{"formula": "YbCu4Cd", "space_group": "F-43m", "property": "surface energy and work function", "of": {"face": "(1 0 0)", "termination": "half a plane of Cd, with 2 Cu at 0.90 Å beneath it as cut"}, "method": {"name": "r²SCAN on a slab", "program": "dft", "known_error": "In our r²SCAN tests, work functions were 0.2 eV too low on average and up to 0.7 (37 faces of 16 crystals), and five elements' mean surface energies within 21% of measurement; compounds' are untested."}, "notes": ["The surface stress is rough: in our test on one face of a metal, it went from 0.8 to 1.9 N/m with the mesh and the thickness.", "The cut leaves half of one plane on each side, and a face that ends in a whole plane can have very different values.", "The cut breaks 23.6 Cu–Cd (2.95 Å), 15.7 Cu–Cu (2.54 Å), 15.7 Yb–Cu (2.96 Å) and 7.9 Yb–Cd (3.09 Å) bonds per nm², for the two new faces together.", "The slab is bare and stoichiometric. A learned potential (PET-OMat) chose its cut and starting positions, from which r²SCAN relaxed it. A reconstruction may have been missed, and no other thickness was tried.", "The values leave out spin–orbit coupling.", "The remaining notes are on the crystal's structure and ground state.", "r²SCAN binds trivalent Yb too weakly, by about 0.6 eV for each Yb atom beyond its usual error, and divalent YbCl₂ by 0.4, in our tests against measurement. It also puts Yb's filled 4f levels too high, which narrows the gap of a compound of divalent Yb or closes it."], "caution": "The crystal's structure or ground state is in some doubt; see the notes after the results.", "values": {"surface_energy_J_per_m2": 1.43, "work_function_eV": 4.13, "tensile_surface_stress_averaged_over_directions_N_per_m": 0.5, "outer_atoms_move_out_from_slab_middle_A": {"Cd": -0.18}}, "structure": {"cell": {"a": 7.13}, "sites": [["Yb", "4a", 0, 0, 0], ["Cu", "16e", 0.6242, 0.6242, 0.6242], ["Cd", "4c", 0.25, 0.25, 0.25]], "relaxed_in": "r²SCAN", "starting_structure": "a measured one from the Crystallography Open Database", "slab": {"atoms": 48, "thickness_A": 14.3, "surface_cell": {"a": 7.13, "b": 7.13, "gamma": 90.0}}}, "ground_state": {"method": "r²SCAN", "program": "dft", "energy_above_hull_meV_per_atom": 0, "magnetic_order": "none"}, "notes_on_the_results": {"notes": ["Another cut of this face gives 1.38 J/m², as the mean of its two sides.", "The remaining notes are on the crystal's structure and ground state.", "Spin–orbit coupling takes the ground state's density of states at the Fermi level from 0.72 to 0.89 per eV per atom. So large a change may come from a sharp peak, and is then unreliable."]}, "run_times": {"this_property": ["The learned potential PET-OMat, first guess at the structure, which DFT may not use (6 atoms): 8 s on 4 vCPUs (AMD EPYC).", "The learned potential PET-OMat, screening and relaxations of candidate slabs, 3 runs (at most 112 atoms): from 40 s (1 face) to 2.2 min (7 faces) on 16 vCPUs (Intel Xeon), summing to 3.5 min.", "r²SCAN relaxation in a fixed cell, 6 runs (cell with vacuum): from 47 s (24 atoms, 64 k-points, 5 steps) to 5.0 min (48 atoms, 40 k-points, 5 steps) on 16 vCPUs (Intel Xeon), summing to 12 min.", "r²SCAN single point, 8 runs: from 27 s (24 atoms, 121 k-points, cell with vacuum) to 7.4 min (48 atoms, 77 k-points, cell with vacuum) on 16 vCPUs (Intel Xeon), summing to 19 min.", "r²SCAN single point, 3 runs (6 atoms): from 2.3 min (1,936 k-points) to 3.5 min (2,288 k-points) on 4 vCPUs (Intel Xeon), summing to 8.5 min.", "Together these used 9.9 vCPU-hours.", "These runs were for 6 cuts of its faces together."]}}